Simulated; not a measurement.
{"formula": "FeIrZn", "space_group": "Imm2", "property": "relaxed structure and formation energy", "method": {"name": "r²SCAN", "program": "dft", "known_error": "On magnetic metals in our tests, it missed measured formation enthalpies by 0.08 eV per atom and volumes by 2% on average. Its competing phases and elements may have used any of our builds. Put on one zero, their energies agreed within 0.13 meV per atom in nine of ten, but about one magnetic run in fifty ended in another state."}, "notes": ["A learned potential took the relaxation's first steps, and DFT finished it. No distortion of lower symmetry was looked for, except any that an order of spins or orbitals brings, so the crystal may be unstable against one.", "The values with spin–orbit coupling rest on a further run, with no atom moved and the spins started along c. All the others leave it out.", "The hull is built from a list of measured and predicted phases of these elements, in the same method. Most of those were relaxed by a learned potential and then loosely by DFT, which in a few left the potential's cell as it was.", "In our tests the cohesive energies of 22 transition metals missed by 0.4 eV per atom on average, and a compound carries its elements' errors in proportion.", "The states at the Fermi level are averaged over about 0.1 eV.", "The formation energy is relative to ferromagnetic bcc Fe, fcc Ir and hcp Zn.", "Our list of phases has no other structure of this formula, so none was compared.", "r²SCAN puts the magnetic metals Cr, Fe and Co too low in energy beside many of their compounds, so one that has been made can seem unstable, most of all where that element is among its competing phases. In our tests, the formation energies of CoSb, Co₂P, Zr₂Co, HfCo₂, FeGe, FeSi and Cr₃Si lay about 0.1 to 0.2 eV per atom above measured ones, but those of Pt's alloys with Cr or Fe (CrPt₃, FePt, FePt₃ and Fe₃Pt) lay about as far below.", "r²SCAN can give a metal moments that are too large, or that the real one lacks, and can choose the wrong order."], "values": {"formation_energy_eV_per_atom": -0.145, "energy_above_hull_meV_per_atom": 94, "cohesive_energy_eV_per_atom": 4.57, "band_gap_eV": 0.0, "states_at_fermi_level_per_eV_per_atom": 0.61, "unenhanced_sommerfeld_coefficient_mJ_per_K2_per_mol_of_atoms": 1.43, "density_g_per_cm3": 12.89, "volume_Å3_per_atom": 13.46, "magnetic_order": "ferromagnetic", "kind_of_order_is_decided_in_this_method": true, "net_moment_μB_per_formula_unit": 3.72, "formation_energy_with_spin_orbit_eV_per_atom": -0.138, "band_gap_with_spin_orbit_eV": 0.0, "states_at_fermi_level_with_spin_orbit_per_eV_per_atom": 0.61, "dimensions_of_bonding": 3, "is_polar": true, "nearest_neighbours_Å": {"Fe–Zn": 2.6, "Fe–Ir": 2.63}, "neighbours": {"Fe": "5 Zn (1 at 2.60 and 4 at 2.66 Å), 5 Ir (4 at 2.63 and 1 at 2.67 Å) and 2 Fe at 2.82 Å [cuboctahedron]", "Ir": "5 Fe (4 at 2.63 and 1 at 2.67 Å), 5 Zn at 2.64 Å and 2 Ir at 2.82 Å [cuboctahedron]", "Zn": "5 Fe (1 at 2.60 and 4 at 2.66 Å), 5 Ir at 2.64 Å and 2 Zn at 2.82 Å [cuboctahedron]"}, "lowest_mixture_of_other_formulas": [{"formula": "Ir4Zn9", "space_group": "I4/mmm", "share_of_atoms": 0.481, "formation_energy_eV_per_atom": -0.305, "structure_is_from": "our own calculations"}, {"formula": "Fe3Ir", "space_group": "P4/mmm", "share_of_atoms": 0.296, "formation_energy_eV_per_atom": -0.164, "structure_is_by_analogy": true}, {"formula": "FeIr", "space_group": "Pm-3m", "share_of_atoms": 0.222, "formation_energy_eV_per_atom": -0.2, "structure_is_by_analogy": true}], "energy_above_that_mixture_meV_per_atom": 94}, "structure": {"cell": {"a": 2.821, "b": 3.619, "c": 7.91}, "sites": [["Fe", "2a", 0, 0, 0], ["Ir", "2a", 0, 0, 0.3377], ["Zn", "2a", 0, 0, 0.6714]], "relaxed_in": "r²SCAN", "before_relaxation": {"source": "a calculated one from the Alexandria database", "space_group": "Imm2", "cell": {"a": 2.774, "b": 3.69, "c": 7.974}, "sites": [["Fe", "2a", 0, 0, 0], ["Ir", "2a", 0, 0, 0.3378], ["Zn", "2a", 0, 0, 0.6697]]}}, "run_times": {"relaxation_and_ground_state": ["The learned potential PET-OMat, first guess at the structure, which DFT may not use (3 atoms): 12 s on 4 vCPUs (AMD EPYC).", "r²SCAN single point, 10 runs: from 9 s (3 atoms, 240 k-points, spin-polarised) to 31 s (6 atoms, 512 k-points, spin-polarised, light settings) on 4 vCPUs (Intel Xeon), summing to 3.2 min.", "r²SCAN single point, 6 runs (spin-polarised): from 11 s (12 atoms, 256 k-points, light settings) to 74 s (12 atoms, 1,600 k-points) on 16 vCPUs (Intel Xeon), summing to 2.6 min.", "r²SCAN relaxation (3 atoms, 1,024 k-points, spin-polarised, 6 steps): 43 s on 4 vCPUs (Intel Xeon).", "r²SCAN relaxation, 5 runs (spin-polarised): from 21 s (6 atoms, 8×8×8 k-mesh, 6 steps) to 67 s (3 atoms, 6,400 k-points, 7 steps) on 16 vCPUs (Intel Xeon), summing to 3.5 min.", "r²SCAN single point with band energies (3 atoms, 6,400 k-points, bands at 813 k-points, spin-polarised): 37 s on 16 vCPUs (Intel Xeon).", "r²SCAN single point with density of states (3 atoms, 4,000 k-points, spin-polarised): 30 s on 16 vCPUs (Intel Xeon).", "r²SCAN+SOC single point with density of states (3 atoms, 4,000 k-points): 82 s on 16 vCPUs (Intel Xeon).", "Together these used 2.6 vCPU-hours."]}}